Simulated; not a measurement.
{"formula": "Co5AlO8", "space_group": "R-3m", "property": "band gap", "method": {"name": "HSE06, without phonons or spin–orbit coupling", "program": "dft", "known_error": "In our tests on 44 magnetic insulators of 3d metals, HSE06 missed the measured gap, mostly an edge of absorption, by 0.7 eV on average, and was usually too wide."}, "notes": ["Whether the gap is direct is judged in the zone of the magnetic cell, which is twice as large as the crystal's primitive cell and folds its bands.", "Excitations within a partly filled d shell can absorb light far below this gap.", "The remaining notes are on the crystal's structure and ground state.", "r²SCAN+U can choose the wrong magnetic order, or give one to a crystal that really has none."], "structure": {"cell": {"a": 5.738, "c": 13.932}, "sites": [["Co", "6c", 0, 0, 0.3763], ["Co", "9d", 0.5, 0, 0.5], ["Al", "3a", 0, 0, 0], ["O", "6c", 0, 0, 0.2363], ["O", "18h", 0.1473, 0.8527, 0.0868]], "relaxed_in": "r²SCAN+U (U = 2.3 eV on Co)", "starting_structure": "a guess, made by putting other elements into another crystal's structure, and relaxing or resizing it with learned potentials"}, "values": {"band_gap_eV": 3.37, "gap_type": "indirect", "least_direct_gap_eV": 3.43, "sizes_of_the_largest_moments_within_atomic_spheres_μB": {"Co": 2.48}}, "ground_state": {"method": "r²SCAN+U", "program": "dft", "energy_above_hull_meV_per_atom": 0, "band_gap_eV": 2.39, "magnetic_order": "antiferromagnetic"}, "run_times": {"this_property": ["HSE06 single point with band energies (28 atoms, 32 k-points, bands at 1 k-point, spin-polarised): 73 s on 16 vCPUs (AMD EPYC)."]}}